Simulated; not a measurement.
{"formula": "MgPd5Si2", "space_group": "Immm", "property": "relaxed structure and formation energy", "method": {"name": "r²SCAN", "program": "dft", "known_error": "On alloys and other crystals with few anions or none in our tests, it missed measured formation enthalpies by 0.05 eV per atom and volumes by 1.5% on average. Its competing phases and elements may have used any of our builds. Put on one zero, their energies agreed within 0.13 meV per atom in nine of ten, but about one magnetic run in fifty ended in another state."}, "notes": ["A learned potential took the relaxation's first steps, and DFT finished it. No distortion of lower symmetry was looked for, except any that an order of spins or orbitals brings, so the crystal may be unstable against one.", "The hull is built from a list of measured and predicted phases of these elements, in the same method. Most of those were relaxed by a learned potential and then loosely by DFT, which in a few left the potential's cell as it was.", "In our tests the cohesive energies of 22 transition metals missed by 0.4 eV per atom on average, and a compound carries its elements' errors in proportion.", "The states at the Fermi level are averaged over about 0.1 eV.", "A label such as Pd1 counts that element's sites, in the structure's order.", "The formation energy is relative to hcp Mg, fcc Pd (ferromagnetic in r²SCAN, unlike the real metal; the moments lower that metal by about 10 meV per Pd atom) and diamond Si.", "Our list of phases has no other structure of this formula, so none was compared."], "structure": {"cell": {"a": 3.532, "b": 6.731, "c": 10.583}, "sites": [["Mg", "2a", 0, 0, 0], ["Pd", "2d", 0.5, 0, 0.5], ["Pd", "8l", 0, 0.2269, 0.3582], ["Si", "4j", 0.5, 0, 0.2758]], "relaxed_in": "r²SCAN", "before_relaxation": {"source": "a calculated one from the Alexandria database", "space_group": "Immm", "cell": {"a": 3.539, "b": 6.639, "c": 10.939}, "sites": [["Mg", "2a", 0, 0, 0], ["Pd", "2d", 0.5, 0, 0.5], ["Pd", "8l", 0, 0.2348, 0.359], ["Si", "4j", 0.5, 0, 0.2821]]}}, "values": {"formation_energy_eV_per_atom": -0.59, "energy_above_hull_meV_per_atom": 110, "cohesive_energy_eV_per_atom": 4.53, "band_gap_eV": 0.0, "states_at_fermi_level_per_eV_per_atom": 0.31, "unenhanced_sommerfeld_coefficient_mJ_per_K2_per_mol_of_atoms": 0.72, "density_g_per_cm3": 8.09, "volume_Å3_per_atom": 15.72, "magnetic_order": "none", "dimensions_of_bonding": 3, "is_polar": false, "nearest_neighbours_Å": {"Pd–Si": 2.32, "Mg–Pd": 2.96}, "neighbours": {"Mg": "10 Pd (8 at 2.96 and 2 at 3.37 Å) and 4 Si at 3.41 Å", "Pd1": "2 Si at 2.37 Å (180° apart), 8 Pd at 2.78 Å and 2 Mg at 3.37 Å", "Pd2": "3 Si (1 at 2.32 and 2 at 2.49 Å), 6 Pd at 2.78 to 3.05 Å and 2 Mg at 2.96 Å", "Si": "7 Pd (2 at 2.32, 1 at 2.37 and 4 at 2.49 Å) and 2 Mg at 3.41 Å"}, "shortest_distances_of_other_pairs_Å": {"Mg–Mg": 3.53, "Si–Si": 3.53}, "lowest_mixture_of_other_formulas": [{"formula": "Pd2Si", "space_group": "P-62m", "share_of_atoms": 0.455, "formation_energy_eV_per_atom": -0.683, "structure_is_from": "the Materials Project"}, {"formula": "Mg2Pd5Si", "space_group": "Pbam", "share_of_atoms": 0.286, "formation_energy_eV_per_atom": -0.719, "structure_is_from": "Alexandria"}, {"formula": "Mg6Pd16Si7", "space_group": "Fm-3m", "share_of_atoms": 0.259, "formation_energy_eV_per_atom": -0.707, "structure_is_by_analogy": true}], "energy_above_that_mixture_meV_per_atom": 110}, "notes_on_the_results": {"notes": ["No lower state came from starting with parallel spins."]}, "run_times": {"relaxation_and_ground_state": ["The learned potential PET-MAD, first guess at the structure, which DFT may not use (8 atoms): 12 s on 4 vCPUs (AMD EPYC).", "r²SCAN single point, 5 runs (8 atoms): from 11 s (80 k-points, spin-polarised) to 27 s (675 k-points) on 4 vCPUs (Intel Xeon), summing to 88 s.", "r²SCAN relaxation (8 atoms, 288 k-points, 7 steps): 8 s on 16 vCPUs (AMD EPYC).", "r²SCAN single point with band energies (8 atoms, 432 k-points, bands at 306 k-points): 15 s on 16 vCPUs (Intel Xeon).", "Together these used 13 vCPU-minutes."]}}